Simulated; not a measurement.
{"formula": "CsCoPO4", "space_group": "P2_1/c", "property": "electric field gradients and quadrupole couplings", "method": {"name": "r²SCAN+U (U = 2.3 eV on Co)", "program": "dft", "known_error": "In our tests on 74 crystals, none a known magnet or with a U, 83 quadrupole couplings lay typically 10% from the measured ones, but small ones can be far off, and in four salts with nearly degenerate d orbitals Fe's Mössbauer splittings were mostly 1.6 to 3 times too large."}, "notes": ["The gradients are for atoms at rest. Vzz is the tensor's principal value of largest size. A coupling is the size of eQVzz/h, for the isotope's tabulated quadrupole moment Q (Stone, IAEA, INDC(NDS)-0833, 2021). A site's number counts its element's sites in the structure's order.", "The gradients are those of the magnetic state, whose order, uneven filling of the orbitals or slight distortion can give a site a gradient or an asymmetry that the structure's symmetry forbids. Where it makes a site's atoms differ, the largest is given. An NQR line leaves out the hyperfine field of that order, which would split it.", "The remaining notes are on the crystal's structure and ground state.", "In our tests on oxides, the gap in r²SCAN with a U missed measured ones by 0.5 eV on average, and was about as often too wide as too narrow.", "r²SCAN+U can choose the wrong magnetic order, or give one to a crystal that really has none."], "caution": "Some of these results are doubtful; see the notes after them.", "structure": {"cell": {"a": 9.29, "b": 5.476, "c": 18.521, "beta": 90.3}, "sites": [["Cs", "4e", 0.1894, 0.2115, 0.2502], ["Cs", "4e", 0.292, 0.2434, 0.4964], ["Co", "4e", 0.084, 0.747, 0.5884], ["Co", "4e", 0.4102, 0.7077, 0.3325], ["P", "4e", 0.0828, 0.7517, 0.4033], ["P", "4e", 0.407, 0.7092, 0.1541], ["O", "4e", -0.0123, 0.5491, 0.8677], ["O", "4e", 0.0414, 0.503, 0.3692], ["O", "4e", 0.0557, 0.7476, 0.4843], ["O", "4e", 0.2422, 0.6927, 0.8887], ["O", "4e", 0.2913, 0.6988, 0.6008], ["O", "4e", 0.3489, 0.7317, 0.2316], ["O", "4e", 0.4405, 0.0604, 0.6366], ["O", "4e", 0.4559, 0.1349, 0.8555]], "relaxed_in": "r²SCAN+U (U = 2.3 eV on Co)", "starting_structure": "a measured one from the Crystallography Open Database"}, "values": {"sites": {"Cs1": {"Vzz_1e21_V_per_m2": 4.5, "asymmetry": 0.61, "isotope": "133Cs", "quadrupole_coupling_size_MHz": 0.373, "highest_NQR_line_MHz": 0.077}, "Cs2": {"Vzz_1e21_V_per_m2": -6.28, "asymmetry": 0.81, "isotope": "133Cs", "quadrupole_coupling_size_MHz": 0.521, "highest_NQR_line_MHz": 0.104}, "Co1": {"Vzz_1e21_V_per_m2": -1.81, "asymmetry": 0.51, "Vzz_axis": "at 48° to its shortest bond (to O)", "isotope": "59Co", "quadrupole_coupling_size_MHz": 18.4, "highest_NQR_line_MHz": 3.83}, "Co2": {"Vzz_1e21_V_per_m2": -1.19, "asymmetry": 0.33, "Vzz_axis": "at 44° to its shortest bond (to O)", "isotope": "59Co", "quadrupole_coupling_size_MHz": 12.1, "highest_NQR_line_MHz": 2.56}, "P1": {"Vzz_1e21_V_per_m2": -0.24, "asymmetry": 0.95}, "P2": {"Vzz_1e21_V_per_m2": 0.35, "asymmetry": 0.17}, "O1": {"Vzz_1e21_V_per_m2": 9.15, "asymmetry": 0.29, "isotope": "17O", "quadrupole_coupling_size_MHz": 5.66, "highest_NQR_line_MHz": 1.67}, "O2": {"Vzz_1e21_V_per_m2": 8.9, "asymmetry": 0.28, "isotope": "17O", "quadrupole_coupling_size_MHz": 5.51, "highest_NQR_line_MHz": 1.63}, "O3": {"Vzz_1e21_V_per_m2": 10.4, "asymmetry": 0.09, "isotope": "17O", "quadrupole_coupling_size_MHz": 6.41, "highest_NQR_line_MHz": 1.92}, "O4": {"Vzz_1e21_V_per_m2": 9.69, "asymmetry": 0.14, "isotope": "17O", "quadrupole_coupling_size_MHz": 6.0, "highest_NQR_line_MHz": 1.79}, "O5": {"Vzz_1e21_V_per_m2": 9.42, "asymmetry": 0.2, "isotope": "17O", "quadrupole_coupling_size_MHz": 5.83, "highest_NQR_line_MHz": 1.73}, "O6": {"Vzz_1e21_V_per_m2": 9.55, "asymmetry": 0.21, "isotope": "17O", "quadrupole_coupling_size_MHz": 5.91, "highest_NQR_line_MHz": 1.76}, "O7": {"Vzz_1e21_V_per_m2": 9.48, "asymmetry": 0.24, "isotope": "17O", "quadrupole_coupling_size_MHz": 5.87, "highest_NQR_line_MHz": 1.74}, "O8": {"Vzz_1e21_V_per_m2": 9.34, "asymmetry": 0.28, "isotope": "17O", "quadrupole_coupling_size_MHz": 5.78, "highest_NQR_line_MHz": 1.71}}}, "ground_state": {"method": "r²SCAN+U", "program": "dft", "energy_above_hull_meV_per_atom": 0, "magnetic_order": "ferrimagnetic", "kind_of_order_is_decided_in_this_method": false}, "notes_on_the_results": {"notes": ["By Löwdin's projections, Co1's d orbitals hold 7.22 electrons, and dxy + dx²−y² − (dxz + dyz)/2 − dz² is −0.02, with z along the axis of Vzz; Co2's d orbitals hold 7.22 electrons, and dxy + dx²−y² − (dxz + dyz)/2 − dz² is −0.01, with z along the axis of Vzz. These counts move charge from anions to cations, so they compare only between sites with like neighbours, and to about 0.03 electron. A positive imbalance makes Vzz more positive, but uneven p orbitals, which aren't counted, often outweigh it.", "Where the asymmetry is near 1, Vzz's sign and axis say little.", "The remaining notes are on the crystal's structure and ground state.", "The magnetic order is undecided, since the lowest states are too close to rank with confidence.", "The gap depends on the order: in r²SCAN+U and on the same k-points, another state, with opposed spins and no net moment, has a gap that is 0.08 eV wider.", "The electrons with a U may settle in several states, and this is the lowest that a search found in this cell."]}, "run_times": {"this_property": ["r²SCAN+U single point with electric field gradients (56 atoms, 40 k-points, spin-polarised): 7.9 min on 16 vCPUs (AMD EPYC).", "r²SCAN+U single point (56 atoms, 40 k-points, spin-polarised): 10 min on 16 vCPUs (AMD EPYC).", "Together these used 4.9 vCPU-hours."]}}